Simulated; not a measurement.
{"series": "X• + H₂ → X–H + H (X is the site's own atom), at the dangling bond that H154 leaves in a stack of Si₃N₄ on the polar faces of Al₀.₂₅Ga₀.₇₅N, and in stacks of the same bonding, by the channel's share of Al", "what_changes": "the channel's share of Al", "about": "These values are gathered from the members' own records, and the series may have further members that aren't given here. A pair of members is compared in the methods that have both. The methods disagree on it if two put it in opposite orders, each by more than any stated margin, and it's otherwise too close to tell if one is within that margin. Signs are counted likewise. A percentage is null where the mean size is within the margin. Agreement between methods doesn't show that they're right.", "quantities": [{"quantity": "the barrier from the start, in eV", "methods_and_checks": ["Plane-wave PAW DFT, with waves that fade out about a cutoff of 510 eV and end at 561, the one k-point (¼, ¼, ¼) and 0.01 eV of Gaussian smearing. A learned potential proposed each route, and r²SCAN and HSE06 each relaxed its ends and its elastic band, unless a member's note says otherwise. The other hybrids are single points on HSE06's path, and the other functionals on r²SCAN's. Each member has its own lowest route, so the partner atoms can differ, as well as what the series changes. A route has a start and an end. Each is this route's own local minimum, with the reactants or the products side by side, and their lowest form can lie well under it. A site alone was relaxed once from the clean stack's structure, with no search for lower forms. Against 10 measured activation energies of H₂'s reaction with dangling bonds and of the H's loss, with zero-point terms, HSE06 was 0.35 eV off on average (16% of their size). That missed our marks, but beat predicting no change between like cases. The others' mean misses were: HISS 0.36 eV (17%), r²SCAN 0.39 eV (18%). At the Si and Ge of a channel, its barriers counted from H₂ in the gas were on average 0.33 eV too low (21%), and its energies to free an H atom 0.48 eV too high (18%). Some of the measured barriers count from H₂ dissolved in the oxide, which could move that first error by 0.1 eV (6%) either way. Those are all in Si, SiGe, SiC or SiO₂, and no other material's, passivant's or step's energy was checked."], "members": [{"member": "0%: a dangling bond on N, backed by two Si and one Ga, with GaN", "note": "In HSE06 and r²SCAN the start reacted as it relaxed, so it was relaxed again with N153–H293 held apart, at about a learned potential's distance. It is no minimum, and energies that count from it depend on that distance. In HSE06 and r²SCAN the start's H₂ is stretched, so it is bound to the site and not free. In HSE06 and r²SCAN the H that is given off ends bonded to Si203, and not as a free atom. In HSE06 and r²SCAN the program warned that the band's barrier is doubtful. In HSE06 and r²SCAN no point of the path is higher than its start, which stands for the top.", "HSE06": 0.0, "HISS": 0.0, "LC-ωPBE": 0.0, "r²SCAN": 0.0, "r²SCAN+rVV10": 0.0, "RPBE": 0.0}, {"member": "25%: a dangling bond on N, backed by two Si and one Al, with Al₀.₂₅Ga₀.₇₅N", "note": "In HSE06 and r²SCAN the H that is given off ends bonded to Si203, and not as a free atom. In HSE06 and r²SCAN the program warned that an end may lie above its minimum, which would make the barrier from it too low. In HSE06 and r²SCAN the start lies under 0.03 eV below the top, and so is hardly a minimum. In HSE06 the path from the start has to climb at least 1.32 eV out of a well past the top, which is more than its barrier. So no rate is given that way. In HSE06 the path passes a well of at least 1.32 eV, so it is more than one step, and only one of its tops was climbed. In HSE06 the path dips at least 1.02 eV under its end on that side of the top, so the barrier from that dip is higher.", "HSE06": 0.0, "HISS": 0.0, "LC-ωPBE": 0.0, "r²SCAN": 0.01, "r²SCAN+rVV10": 0.01, "RPBE": 0.02}], "agreement": {"margin": 0.05, "all methods": {"on_each_member's_sign": {"agree": 0, "disagree": 0, "too_close_to_tell": 2}, "on_each_pair's_order": {"agree": 0, "disagree": 0, "too_close_to_tell": 1}}, "HISS against HSE06": {"on_each_member's_sign": {"agree": 0, "disagree": 0, "too_close_to_tell": 2}, "on_each_pair's_order": {"agree": 0, "disagree": 0, "too_close_to_tell": 1}, "mean_difference": 0.0, "mean_absolute_difference_as_percent_of_the_mean_size": null, "mean_absolute_difference_in_changes_between_members_as_percent_of_their_mean_size": null}, "LC-ωPBE against HSE06": {"on_each_member's_sign": {"agree": 0, "disagree": 0, "too_close_to_tell": 2}, "on_each_pair's_order": {"agree": 0, "disagree": 0, "too_close_to_tell": 1}, "mean_difference": 0.0, "mean_absolute_difference_as_percent_of_the_mean_size": null, "mean_absolute_difference_in_changes_between_members_as_percent_of_their_mean_size": null}, "r²SCAN against HSE06": {"on_each_member's_sign": {"agree": 0, "disagree": 0, "too_close_to_tell": 2}, "on_each_pair's_order": {"agree": 0, "disagree": 0, "too_close_to_tell": 1}, "mean_difference": 0.005, "mean_absolute_difference_as_percent_of_the_mean_size": null, "mean_absolute_difference_in_changes_between_members_as_percent_of_their_mean_size": null}, "r²SCAN+rVV10 against HSE06": {"on_each_member's_sign": {"agree": 0, "disagree": 0, "too_close_to_tell": 2}, "on_each_pair's_order": {"agree": 0, "disagree": 0, "too_close_to_tell": 1}, "mean_difference": 0.005, "mean_absolute_difference_as_percent_of_the_mean_size": null, "mean_absolute_difference_in_changes_between_members_as_percent_of_their_mean_size": null}, "RPBE against HSE06": {"on_each_member's_sign": {"agree": 0, "disagree": 0, "too_close_to_tell": 2}, "on_each_pair's_order": {"agree": 0, "disagree": 0, "too_close_to_tell": 1}, "mean_difference": 0.01, "mean_absolute_difference_as_percent_of_the_mean_size": null, "mean_absolute_difference_in_changes_between_members_as_percent_of_their_mean_size": null}}}, {"quantity": "the reverse barrier, in eV", "methods_and_checks": ["Plane-wave PAW DFT, with waves that fade out about a cutoff of 510 eV and end at 561, the one k-point (¼, ¼, ¼) and 0.01 eV of Gaussian smearing. A learned potential proposed each route, and r²SCAN and HSE06 each relaxed its ends and its elastic band, unless a member's note says otherwise. The other hybrids are single points on HSE06's path, and the other functionals on r²SCAN's. Each member has its own lowest route, so the partner atoms can differ, as well as what the series changes. A route has a start and an end. Each is this route's own local minimum, with the reactants or the products side by side, and their lowest form can lie well under it. A site alone was relaxed once from the clean stack's structure, with no search for lower forms. Against 10 measured activation energies of H₂'s reaction with dangling bonds and of the H's loss, with zero-point terms, HSE06 was 0.35 eV off on average (16% of their size). That missed our marks, but beat predicting no change between like cases. The others' mean misses were: HISS 0.36 eV (17%), r²SCAN 0.39 eV (18%). At the Si and Ge of a channel, its barriers counted from H₂ in the gas were on average 0.33 eV too low (21%), and its energies to free an H atom 0.48 eV too high (18%). Some of the measured barriers count from H₂ dissolved in the oxide, which could move that first error by 0.1 eV (6%) either way. Those are all in Si, SiGe, SiC or SiO₂, and no other material's, passivant's or step's energy was checked."], "members": [{"member": "0%: a dangling bond on N, backed by two Si and one Ga, with GaN", "note": "In HSE06 and r²SCAN the start reacted as it relaxed, so it was relaxed again with N153–H293 held apart, at about a learned potential's distance. It is no minimum, and energies that count from it depend on that distance. In HSE06 and r²SCAN the start's H₂ is stretched, so it is bound to the site and not free. In HSE06 and r²SCAN the H that is given off ends bonded to Si203, and not as a free atom. In HSE06 and r²SCAN the program warned that the band's barrier is doubtful. In HSE06 and r²SCAN no point of the path is higher than its start, which stands for the top.", "HSE06": 0.56, "HISS": 0.68, "LC-ωPBE": 0.72, "r²SCAN": 0.43, "r²SCAN+rVV10": 0.42, "RPBE": 0.44}, {"member": "25%: a dangling bond on N, backed by two Si and one Al, with Al₀.₂₅Ga₀.₇₅N", "note": "In HSE06 and r²SCAN the H that is given off ends bonded to Si203, and not as a free atom. In HSE06 and r²SCAN the program warned that an end may lie above its minimum, which would make the barrier from it too low. In HSE06 and r²SCAN the start lies under 0.03 eV below the top, and so is hardly a minimum. In HSE06 the path from the start has to climb at least 1.32 eV out of a well past the top, which is more than its barrier. So no rate is given that way. In HSE06 the path passes a well of at least 1.32 eV, so it is more than one step, and only one of its tops was climbed. In HSE06 the path dips at least 1.02 eV under its end on that side of the top, so the barrier from that dip is higher.", "HSE06": 0.71, "HISS": 0.78, "LC-ωPBE": 0.89, "r²SCAN": 0.57, "r²SCAN+rVV10": 0.57, "RPBE": 0.48}], "agreement": {"margin": 0.05, "all methods": {"on_each_member's_sign": {"agree": 2, "disagree": 0}, "on_each_pair's_order": {"agree": 0, "disagree": 0, "too_close_to_tell": 1}}, "HISS against HSE06": {"on_each_member's_sign": {"agree": 2, "disagree": 0}, "on_each_pair's_order": {"agree": 1, "disagree": 0}, "mean_difference": 0.095, "mean_absolute_difference_as_percent_of_the_mean_size": 15.0, "mean_absolute_difference_in_changes_between_members_as_percent_of_their_mean_size": 33.3}, "LC-ωPBE against HSE06": {"on_each_member's_sign": {"agree": 2, "disagree": 0}, "on_each_pair's_order": {"agree": 1, "disagree": 0}, "mean_difference": 0.17, "mean_absolute_difference_as_percent_of_the_mean_size": 26.8, "mean_absolute_difference_in_changes_between_members_as_percent_of_their_mean_size": 13.3}, "r²SCAN against HSE06": {"on_each_member's_sign": {"agree": 2, "disagree": 0}, "on_each_pair's_order": {"agree": 1, "disagree": 0}, "mean_difference": -0.135, "mean_absolute_difference_as_percent_of_the_mean_size": 21.3, "mean_absolute_difference_in_changes_between_members_as_percent_of_their_mean_size": 6.7}, "r²SCAN+rVV10 against HSE06": {"on_each_member's_sign": {"agree": 2, "disagree": 0}, "on_each_pair's_order": {"agree": 1, "disagree": 0}, "mean_difference": -0.14, "mean_absolute_difference_as_percent_of_the_mean_size": 22.0, "mean_absolute_difference_in_changes_between_members_as_percent_of_their_mean_size": 0.0}, "RPBE against HSE06": {"on_each_member's_sign": {"agree": 2, "disagree": 0}, "on_each_pair's_order": {"agree": 0, "disagree": 0, "too_close_to_tell": 1}, "mean_difference": -0.175, "mean_absolute_difference_as_percent_of_the_mean_size": 27.6, "mean_absolute_difference_in_changes_between_members_as_percent_of_their_mean_size": 73.3}}}, {"quantity": "the reaction energy, in eV", "methods_and_checks": ["Plane-wave PAW DFT, with waves that fade out about a cutoff of 510 eV and end at 561, the one k-point (¼, ¼, ¼) and 0.01 eV of Gaussian smearing. A learned potential proposed each route, and r²SCAN and HSE06 each relaxed its ends and its elastic band, unless a member's note says otherwise. The other hybrids are single points on HSE06's path, and the other functionals on r²SCAN's. Each member has its own lowest route, so the partner atoms can differ, as well as what the series changes. A route has a start and an end. Each is this route's own local minimum, with the reactants or the products side by side, and their lowest form can lie well under it. A site alone was relaxed once from the clean stack's structure, with no search for lower forms. Against 10 measured activation energies of H₂'s reaction with dangling bonds and of the H's loss, with zero-point terms, HSE06 was 0.35 eV off on average (16% of their size). That missed our marks, but beat predicting no change between like cases. The others' mean misses were: HISS 0.36 eV (17%), r²SCAN 0.39 eV (18%). At the Si and Ge of a channel, its barriers counted from H₂ in the gas were on average 0.33 eV too low (21%), and its energies to free an H atom 0.48 eV too high (18%). Some of the measured barriers count from H₂ dissolved in the oxide, which could move that first error by 0.1 eV (6%) either way. Those are all in Si, SiGe, SiC or SiO₂, and no other material's, passivant's or step's energy was checked."], "members": [{"member": "0%: a dangling bond on N, backed by two Si and one Ga, with GaN", "note": "In HSE06 and r²SCAN the start reacted as it relaxed, so it was relaxed again with N153–H293 held apart, at about a learned potential's distance. It is no minimum, and energies that count from it depend on that distance. In HSE06 and r²SCAN the start's H₂ is stretched, so it is bound to the site and not free. In HSE06 and r²SCAN the H that is given off ends bonded to Si203, and not as a free atom. In HSE06 and r²SCAN the program warned that the band's barrier is doubtful. In HSE06 and r²SCAN no point of the path is higher than its start, which stands for the top.", "HSE06": -0.56, "HISS": -0.68, "LC-ωPBE": -0.72, "r²SCAN": -0.43, "r²SCAN+rVV10": -0.42, "RPBE": -0.44}, {"member": "25%: a dangling bond on N, backed by two Si and one Al, with Al₀.₂₅Ga₀.₇₅N", "note": "In HSE06 and r²SCAN the H that is given off ends bonded to Si203, and not as a free atom. In HSE06 and r²SCAN the program warned that an end may lie above its minimum, which would make the barrier from it too low. In HSE06 and r²SCAN the start lies under 0.03 eV below the top, and so is hardly a minimum. In HSE06 the path from the start has to climb at least 1.32 eV out of a well past the top, which is more than its barrier. So no rate is given that way. In HSE06 the path passes a well of at least 1.32 eV, so it is more than one step, and only one of its tops was climbed. In HSE06 the path dips at least 1.02 eV under its end on that side of the top, so the barrier from that dip is higher.", "HSE06": -0.7, "HISS": -0.78, "LC-ωPBE": -0.89, "r²SCAN": -0.57, "r²SCAN+rVV10": -0.56, "RPBE": -0.47}], "agreement": {"margin": 0.05, "all methods": {"on_each_member's_sign": {"agree": 2, "disagree": 0}, "on_each_pair's_order": {"agree": 0, "disagree": 0, "too_close_to_tell": 1}}, "HISS against HSE06": {"on_each_member's_sign": {"agree": 2, "disagree": 0}, "on_each_pair's_order": {"agree": 1, "disagree": 0}, "mean_difference": -0.1, "mean_absolute_difference_as_percent_of_the_mean_size": 15.9, "mean_absolute_difference_in_changes_between_members_as_percent_of_their_mean_size": 28.6}, "LC-ωPBE against HSE06": {"on_each_member's_sign": {"agree": 2, "disagree": 0}, "on_each_pair's_order": {"agree": 1, "disagree": 0}, "mean_difference": -0.175, "mean_absolute_difference_as_percent_of_the_mean_size": 27.8, "mean_absolute_difference_in_changes_between_members_as_percent_of_their_mean_size": 21.4}, "r²SCAN against HSE06": {"on_each_member's_sign": {"agree": 2, "disagree": 0}, "on_each_pair's_order": {"agree": 1, "disagree": 0}, "mean_difference": 0.13, "mean_absolute_difference_as_percent_of_the_mean_size": 20.6, "mean_absolute_difference_in_changes_between_members_as_percent_of_their_mean_size": 0.0}, "r²SCAN+rVV10 against HSE06": {"on_each_member's_sign": {"agree": 2, "disagree": 0}, "on_each_pair's_order": {"agree": 1, "disagree": 0}, "mean_difference": 0.14, "mean_absolute_difference_as_percent_of_the_mean_size": 22.2, "mean_absolute_difference_in_changes_between_members_as_percent_of_their_mean_size": 0.0}, "RPBE against HSE06": {"on_each_member's_sign": {"agree": 2, "disagree": 0}, "on_each_pair's_order": {"agree": 0, "disagree": 0, "too_close_to_tell": 1}, "mean_difference": 0.175, "mean_absolute_difference_as_percent_of_the_mean_size": 27.8, "mean_absolute_difference_in_changes_between_members_as_percent_of_their_mean_size": 78.6}}}]}